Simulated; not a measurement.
{"title": "GeCl₂(g) → GeCl₂*, at neighbouring atoms of two dimers in one row (bare Ge and bare Ge) on Si(001)-2×1", "sort": "addition to dangling bonds", "process": "epitaxy on Si from the vapour, or its doping, pretreatment or contamination", "equation": "GeCl₂(g) → GeCl₂*", "surface": "Si(001)-2×1: rows of dimers, eight to a cell. It is clean. The site is neighbouring atoms of two dimers in one row (Ge and Ge), which are bare. In the equation, * marks a group on the surface.", "molecules": ["dichlorogermylene"], "series": [{"series": "addition to dangling bonds, as the reaction changes (crystal: Si; face: (001)-2×1; cover of the other sites: none; at neighbouring atoms of two dimers in one row (bare Ge and bare Ge))", "what_changes": "the reaction", "here": "GeCl₂(g) → GeCl₂*"}, {"series": "addition to dangling bonds, as the site's atoms change (reaction: GeCl₂(g) → GeCl₂*; crystal: Si; face: (001)-2×1; cover of the other sites: none; site: neighbouring atoms of two dimers in one row)", "what_changes": "the site's atoms", "here": "at neighbouring atoms of two dimers in one row (bare Ge and bare Ge)"}, {"series": "addition to dangling bonds, as the site changes (reaction: GeCl₂(g) → GeCl₂*; crystal: Si; face: (001)-2×1; cover of the other sites: none; site's atoms: Ge and Ge)", "what_changes": "the site", "here": "at neighbouring atoms of two dimers in one row (bare Ge and bare Ge)"}], "method": {"slab": "The slab has 7 atomic layers, and was built at the bulk's r²SCAN+rVV10 lattice constants. Its lowest two layers are held, as is the underside's ending of H. The top's reconstruction and cover were chosen, and weren't tested against others. For this record DFT relaxed all but the 64 held atoms of the slab's 144 (Ge₂Si₁₁₀H₃₂), in a periodic cell of 15.37 by 15.37 Å at 90° (2.36 nm²) that is 27.5 Å high.", "dft": "Plane-wave PAW DFT in our DFT code, with a cutoff of 510 eV (around which the plane waves fade out), the single k-point (0.25, 0.25), Gaussian smearing of 0.02 eV and a dipole correction. Each gas is one molecule in a box, at the same cutoff. Structures were converged on r²SCAN+rVV10's own forces, to 0.03 eV/Å unless a doubt says otherwise, by our optimiser, in which a learned potential only chooses the next point. Each energy is then a single point with a search for lower electronic states, magnetic ones included. The values in HSE06-D3(BJ), rev-vdW-DF2 and RPBE are such single points on r²SCAN+rVV10's structures, and not those methods' own minima or saddles. RPBE has no dispersion term, so can put a state that dispersion binds, as it does a large adsorbed molecule, far too high.", "search": "Paths were searched with the potential PET-MAD (PET-MAD-S 1.6, learned from r²SCAN without spin), with D3(BJ) added. From 1 choice of reacting atoms it relaxed 80 poses with the bonds half made, tried to climb from 4 of them to saddles, and drove the bonds from 10 other starts, and found 7 paths, repeats included. One of the lowest paths was then tried in DFT. A lower path, or another reaction altogether, may exist. Any barrier between the gas and the path's start wasn't searched for in DFT.", "zero_point_terms": "They are harmonic, from the vibrations of 10 atoms at and around the reacting bonds, with all the others held. Each is for r²SCAN+rVV10's own states, and needn't suit a method whose value is between others."}, "known_errors": ["This sort of step missed our check against measurements. Against the measured activation energy of acetylene's sticking on Si(001), with zero-point terms added and the lowest of our mechanisms, r²SCAN+rVV10 was 0.50 eV too low (311% of its size). On the same structures the error was 0.48 eV (302%) in HSE06-D3(BJ), 0.41 eV (255%) in rev-vdW-DF2, 0.01 eV (6%) in RPBE. An apparent activation energy of sticking is only a rough measure of the saddle's energy from the gas.", "In 94 random steps of this kind, a second search with two to four times the tries found a path more than 0.1 eV lower, or one with no barrier, in 6, where barriers averaged 1.0 eV. Six slower ones hadn't ended, and neither search can find a mechanism that wasn't among its routes.", "On our structures, mostly of non-metals, VASP's single points repeated 133 of r²SCAN+rVV10's barriers to 0.008 eV on average (1% of their mean size), and 159 reaction energies to 0.012 eV (1%). A finer k-mesh moved such values by under 0.01 eV on average (under 1%), and by 0.17 eV at most.", "Energies are electronic ones, extrapolated to no smearing, with no zero-point, thermal or entropy terms and no spin–orbit coupling. They hold for this slab and coverage, and the slab's size wasn't varied for this case."], "doubts": ["Some of these results are doubtful; see the notes after them."], "reacting_bonds": {"site_and_mechanism": "the Ge atom bridges the two sites", "bonds_to_form": ["Ge145–Ge11", "Ge145–Ge15"]}, "outcome": "No barrier was found along this path. DFT followed it downhill to the reacted state. It starts 0.23 eV below the reactants apart, with the gas's nearest atom 3.9 Å from one of the surface's.", "values": [{"quantity": "barrier from the path's start to its end", "definition": "No saddle was found, in r²SCAN+rVV10. The other methods didn't test that.", "eV": {"r²SCAN+rVV10": 0.0}}, {"quantity": "reaction energy", "definition": "The energy of the path's end less that of the reactants apart. It's negative where the step releases energy. The product is the minimum in which this path ends, relaxed again from a start with unpaired spins, and may not be the lowest.", "eV": {"r²SCAN+rVV10": -1.68, "HSE06-D3(BJ)": -1.71, "rev-vdW-DF2": -1.08, "RPBE": -0.46}, "agreement": "The slab's 3 methods with dispersion agree on the sign, and span 0.63 eV, or 37% of r²SCAN+rVV10's value. RPBE, without dispersion, has the same sign as r²SCAN+rVV10.", "zero_point_term_to_add_eV": {"r²SCAN+rVV10": 0.05}}], "notes": ["HSE06-D3(BJ)'s values are less sure, since the program warned of the surface before the step and the path's end (dispersion reference change)."], "states": {"about": "All of these are r²SCAN+rVV10's, unless a key names another method. An atom's number is its place in the cell, and a bonded neighbour is any atom within about 1.3 times the sum of the covalent radii, which at a saddle can be a mere contact. Energies count from the surface before the step, with any arriving gas far away. Bader's charges are left out where their basins were doubtful, and on a slab with covalent bonds between like atoms, where their signs can mislead. Löwdin's are on another scale, and are too positive by the electrons that their orbitals miss, as their mean shows. Atoms' moments are Hirshfeld's. A slab's gap and edges are those of the whole thin slab at its k-points, surface states and underside included, so they aren't the material's own. Those points omit Γ, so they can overstate even the slab's gap, and serve only to compare states. Where a molecule has no bound empty level, its LUMO is a state of its box. The dipole is the whole cell's, and is positive where its positive end is on top.", "in_order": [{"state": "the surface before the step", "is": "a minimum", "bonded_neighbours_Å": {"Ge11": "Si27 2.38, Si23 2.38, Si12 2.41", "Ge15": "Si16 2.45, Si27 2.46, Si31 2.46"}, "loewdin_charges_e": {"Ge11": 0.17, "Ge15": -0.16, "mean of all atoms": 0.04}, "gap_eV": {"r²SCAN+rVV10": 0.61, "HSE06-D3(BJ)": 0.99}, "band_edges_from_the_vacuum_eV": {"r²SCAN+rVV10": {"highest_filled": -5.33, "lowest_empty": -4.73}, "HSE06-D3(BJ)": {"highest_filled": -5.49, "lowest_empty": -4.51}}, "dipole_e_Å": -0.3}, {"state": "the arriving gas", "is": "a molecule of GeCl₂", "bonded_neighbours_Å": {"Ge145": "Cl146 2.18, Cl147 2.18"}, "loewdin_charges_e": {"Ge145": 0.61, "mean of all atoms": 0.05}, "homo_lumo_gap_eV": {"r²SCAN+rVV10": 3.62, "HSE06-D3(BJ)": 4.37}}, {"state": "the path's start", "is": "no minimum, but the point from which DFT's free relaxation began, as the potential's search placed it", "energy_eV": -0.23, "lengths_Å": {"Ge145–Ge11": 4.57, "Ge145–Ge15": 3.92}}, {"state": "the path's end", "is": "a minimum", "energy_eV": -1.68, "lengths_Å": {"Ge145–Ge11": 2.56, "Ge145–Ge15": 2.53}, "bonded_neighbours_Å": {"Ge11": "Si27 2.39, Si12 2.45, Si23 2.45, Ge145 2.56", "Ge15": "Si27 2.39, Si31 2.43, Si16 2.44, Ge145 2.53", "Ge145": "Cl146 2.17, Cl147 2.19, Ge15 2.53, Ge11 2.56"}, "loewdin_charges_e": {"Ge11": -0.06, "Ge15": -0.05, "Ge145": 0.59, "mean of all atoms": 0.04}, "moments_muB": {"cell": 0.0, "Si16": -0.57, "Si12": 0.56}, "gap_eV": {"r²SCAN+rVV10": 0.6, "HSE06-D3(BJ)": 0.96}, "dipole_e_Å": -0.59}]}, "structures": {"about": "Positions in Å of the reacting groups and the atoms that hold them, with the vacuum along +z. The slab is periodic in its plane, so two bonded atoms may be printed a cell apart. The minima and saddles are r²SCAN+rVV10's.", "the path's start": "Ge11 8.65 7.68 14.62; Si12 10.96 7.69 15.30; Ge15 8.28 11.53 15.43; Si16 10.59 11.52 14.58; Si23 7.79 5.62 13.80; Si27 7.78 9.74 13.82; Si31 7.78 13.34 13.83; Ge145 8.30 9.52 18.79; Cl146 10.14 10.15 19.78; Cl147 6.86 9.95 20.38", "the path's end": "Ge11 8.36 7.81 14.99; Si12 10.81 7.75 14.94; Ge15 8.46 11.38 14.99; Si16 10.89 11.53 14.92; Si23 7.77 5.71 13.90; Si27 7.83 9.61 13.51; Si31 7.75 13.41 13.86; Ge145 7.81 9.64 16.70; Cl146 8.71 9.62 18.68; Cl147 5.65 9.76 17.03"}, "notes_on_the_results": {"doubts": ["A further relaxation, which began with an unpaired electron on each lone dangling bond, lowered the path's end by 0.10 eV in r²SCAN+rVV10, and the values use that form. The way to it wasn't calculated, and any other state with two such bonds may be too high by about as much."]}, "run_times": ["relaxations with the learned potential PET-MAD and D3(BJ) (144 atoms): 35 s on 8 vCPUs (Intel Xeon).", "r²SCAN+rVV10 relaxation in our DFT code, with the learned potential PET-MAD choosing the steps, 4 runs (144 to 149 atoms): 87 to 483 s each on 16 vCPUs (AMD EPYC, Intel Xeon).", "r²SCAN+rVV10 single point in our DFT code, with a search for lower electronic states, 5 runs (144 to 147 atoms): 112 to 271 s each on 16 vCPUs (AMD EPYC).", "search for the step's paths with the learned potential PET-MAD and D3(BJ) (147 atoms): 4,460 s on 16 vCPUs (AMD EPYC).", "r²SCAN+rVV10 relaxation of a molecule in our DFT code, with the learned potential PET-MAD choosing the steps (3 atoms): 22 s on 8 vCPUs (Intel Xeon).", "r²SCAN+rVV10 single point of a molecule in our DFT code, with a search for lower electronic states (3 atoms): 21 s on 8 vCPUs (AMD EPYC).", "r²SCAN+rVV10 search for saddles and their ends in our DFT code, with the learned potential PET-MAD choosing the steps (147 atoms): 579 s on 16 vCPUs (AMD EPYC).", "rev-vdW-DF2 single point of a molecule in our DFT code, with a search for lower electronic states (3 atoms): 19 s on 8 vCPUs (AMD EPYC).", "RPBE single point of a molecule in our DFT code, with a search for lower electronic states (3 atoms): 12 s on 8 vCPUs (AMD EPYC).", "HSE06-D3(BJ) single point of a molecule in our DFT code, with a search for lower electronic states (3 atoms): 21 s on 8 vCPUs (AMD EPYC).", "rev-vdW-DF2 single point in our DFT code, with a search for lower electronic states, 2 runs (144 to 147 atoms): 62 to 300 s each on 16 vCPUs (AMD EPYC).", "RPBE single point in our DFT code, with a search for lower electronic states, 2 runs (144 to 147 atoms): 46 to 166 s each on 16 vCPUs (AMD EPYC, Intel Xeon).", "HSE06-D3(BJ) single point in our DFT code, with a search for lower electronic states (144 atoms): 23 s on one H200.", "HSE06-D3(BJ) single point in our DFT code, with a search for lower electronic states (147 atoms): 855 s on 16 vCPUs (AMD EPYC).", "r²SCAN+rVV10 force constants by finite differences in our DFT code, 2 runs (144 to 147 atoms): 535 to 8,304 s each on 16 vCPUs (AMD EPYC, Intel Xeon).", "r²SCAN+rVV10 force constants by finite differences in our DFT code (3 atoms): 50 s on 8 vCPUs (AMD EPYC)."]}